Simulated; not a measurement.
{"formula": "AuIn", "space_group": "Cmcm", "property": "Mössbauer parameters", "of": {"nucleus": "197Au"}, "method": {"name": "r²SCAN", "program": "dft", "known_error": "Those of linear gold(I) were 11 to 38% too small, and those of square-planar gold(III) up to 1.9 mm/s off, most of all where the measured one is near zero."}, "notes": ["Spin–orbit coupling is left out, which can move the gradients at and beside Au and In. In our tests it moved some heavy elements' by next to nothing, and Bi's in Bi₂Se₃ by over half.", "The line was fitted to shifts from −1.47 to +2.45 mm/s, so one outside that range may be further off."], "structure": {"cell": {"a": 3.696, "b": 10.678, "c": 4.272}, "sites": [["Au", "4c", 0, 0.0911, 0.25], ["In", "4c", 0, 0.3535, 0.25]], "relaxed_in": "r²SCAN", "starting_structure": "a calculated one from the Open Quantum Materials Database"}, "values": {"sites": {"Au": {"isomer_shift_mm_per_s": null, "quadrupole_splitting_mm_per_s": 1.56, "Vzz_1e21_V_per_m2": 14.7, "asymmetry": 0.04, "Vzz_axis": "along a"}}}, "ground_state": {"method": "r²SCAN", "program": "dft", "energy_above_hull_meV_per_atom": 7, "magnetic_order": "none"}, "notes_on_the_results": {"notes": ["The parameters are for atoms at rest. Velocities are for the γ ray of 77.3 keV. The splitting has the sign of eQVzz, for the ground level's tabulated quadrupole moment Q of +547 mb (Stone, IAEA, INDC(NDS)-0833, 2021).", "At Au the isomer shift comes out as +3.56 mm/s.", "By Löwdin's projections in the DFT code, Au's d orbitals hold 9.65 electrons, and dxy + dx²−y² − (dxz + dyz)/2 − dz² is −0.02, with z along the axis of Vzz. These counts move charge from anions to cations, so they compare only between sites with like neighbours, and to about 0.03 electron. A positive imbalance makes Vzz more positive, but uneven p orbitals, which aren't counted, often outweigh it.", "The isomer shift is against a source in Pt, from the density at the nucleus by a straight line that is fitted to the measured shifts of 12 sites. It misses those by nearly a fifth of their range, so the shift isn't given as a value.", "The remaining notes are on the crystal's structure and ground state.", "The crystal lies 7 meV per atom above another structure of this formula, one from our own calculations in space group Cmcm too but with its atoms arranged differently."]}, "run_times": {"this_property": ["r²SCAN single point with electric field gradients (4 atoms, 12,096 k-points): 1.8 min on 4 vCPUs (Intel Xeon).", "r²SCAN single point with electric field gradients on a coarser k-mesh as a check (4 atoms, 4,608 k-points): 64 s on 4 vCPUs (Intel Xeon).", "r²SCAN single point (4 atoms, 2,700 k-points): 27 s on 4 vCPUs (AMD EPYC).", "Together these used 13 vCPU-minutes."]}}